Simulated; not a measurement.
{"formula": "Y(CH3ON)2(HCO2)3", "space_group": "C2", "property": "spin–orbit splittings at the band edges", "method": {"name": "r²SCAN with spin–orbit coupling", "program": "dft", "known_error": "In our tests on 11 semiconductors with no atom heavier than tellurium, r²SCAN's split-off energies were typically 5% under the measured ones (in Carrier and Wei, arXiv:cond-mat/0403409), while its gaps are usually too narrow, and its spin splittings have had only one test against measurement (Sakano et al., arXiv:1205.3005)."}, "notes": ["The bands, and so the gap, were made self-consistent with spin–orbit coupling, with no atom moved.", "Coordinates of k are in the reciprocal axes of the conventional cell.", "The remaining notes are on the crystal's structure and ground state.", "Another structure of this formula may hold other molecules, as an isomer does, and then isn't a form of the same compound.", "The gap in r²SCAN is typically 20 to 30% too narrow, by our tests."], "caution": "The crystal's structure or ground state is in some doubt; see the notes after the results.", "values": {"r²SCAN_gap_without_the_coupling_eV": 5.15, "r²SCAN_gap_with_the_coupling_eV": 5.15, "valence_top_at": "zone-boundary point k = (1, 0, −0.5)", "conduction_bottom_at": "near k = (0, 0.54, 0.5)", "valence_spin_splitting_meV": 0, "valence_spin_splitting_coefficient_α_eV_Å": "under 0.05", "conduction_spin_splitting_meV": 1}, "structure": {"cell": {"a": 11.301, "b": 7.071, "c": 6.531, "beta": 108.93}, "sites": [["N", "4c", 0.1508, 0, 0.9696], ["H", "2a", 0, 0.6018, 0], ["H", "4c", 0.0125, 0.9773, 0.6817], ["H", "4c", 0.1246, 0.1366, 0.9737], ["H", "4c", 0.1884, 0.1495, 0.3896], ["H", "4c", 0.2189, 0.9413, 0.0968], ["Y", "2b", 0, 0.5179, 0.5], ["C", "2a", 0, 0.4473, 0], ["C", "4c", 0.089, 0.9001, 0.799], ["C", "4c", 0.2394, 0.2207, 0.5432], ["O", "4c", 0.0037, 0.3637, 0.8316], ["O", "4c", 0.1123, 0.7326, 0.7672], ["O", "4c", 0.147, 0.6871, 0.3706], ["O", "4c", 0.1767, 0.3313, 0.6202]], "relaxed_in": "r²SCAN", "starting_structure": "a measured one from the Crystallography Open Database"}, "ground_state": {"method": "r²SCAN", "program": "dft", "energy_above_hull_meV_per_atom": 121, "magnetic_order": "none"}, "notes_on_the_results": {"notes": ["Without the coupling, neither edge is a threefold level that lies clear of the other bands, so no split-off energy is given.", "Spins at the valence edge: the band's two branches lie within 1 meV of each other. Near the zone-boundary point k = (1, 0, −0.5) they have no splitting that is linear in k, or one with a coefficient under 0.05 eV Å. The fit gives about 0.010, which is too small to be resolved here.", "Spins at the conduction edge: the band's two branches lie within 1 meV of each other. The edge is a valley away from the k-points at which time reversal makes them meet, so it has no linear coefficient.", "The remaining notes are on the crystal's structure and ground state.", "Another structure of this formula, a measured one (COD 1562659) in space group C222_1, lies 6 meV per atom below the crystal."]}, "run_times": {"this_property": ["r²SCAN+SOC single point with band energies (25 atoms, 48 k-points, with a search for the band edges over many further k-points): 28 s on 16 vCPUs (AMD EPYC)."]}}